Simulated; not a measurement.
{"formula": "Ag3TiF7", "space_group": "R3m", "property": "band gap", "method": {"name": "HSE06, without phonons or spin–orbit coupling, but for the values that name the coupling", "program": "dft", "known_error": "In our tests on nine compounds of Cu with an early transition metal, HSE06 was usually too wide, by 0.3 eV on average, and in two such oxides of Ag it was within 0.25."}, "notes": ["Coordinates of k are in the reciprocal axes of the conventional cell."], "structure": {"cell": {"a": 7.198, "c": 9.718}, "sites": [["Ag", "9b", 0.1387, 0.8613, 0], ["Ti", "3a", 0, 0, 0.6222], ["F", "3a", 0, 0, 0.4251], ["F", "9b", 0.1188, 0.8812, 0.7574], ["F", "9b", 0.1834, 0.8166, 0.2424]], "relaxed_in": "r²SCAN", "starting_structure": "a calculated one from the Alexandria database"}, "values": {"band_gap_eV": 3.38, "gap_type": "indirect", "valence_top_at": "zone-boundary point k = (0.5, 0, 0.5)", "conduction_bottom_at": "Γ", "least_direct_gap_eV": 3.47, "least_direct_gap_at": "Γ", "band_gap_with_spin_orbit_eV": 3.31}, "ground_state": {"method": "r²SCAN", "program": "dft", "energy_above_hull_meV_per_atom": 31, "band_gap_eV": 1.96, "magnetic_order": "none"}, "notes_on_the_results": {"notes": ["The gap with spin–orbit coupling is HSE06's, less the 0.07 eV that the coupling takes from the gap in r²SCAN on this structure."]}, "run_times": {"this_property": ["HSE06 single point with band energies (11 atoms, 80 k-points, bands at 2 k-points): 31 s on 16 vCPUs (AMD EPYC).", "r²SCAN+SOC single point with band energies (11 atoms, 80 k-points, with a search for the band edges over many further k-points): 21 s on 16 vCPUs (AMD EPYC).", "Together these used 14 vCPU-minutes.", "Of these, the runs added for a study of the band edges with spin–orbit coupling (methods run: r²SCAN+SOC) used 5.6 vCPU-minutes.", "A calculation may also rest on runs that weren't added for it."]}}